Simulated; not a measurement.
{"series": "Core levels after adsorption of Hacac on hydroxylated HfO₂", "what_changes": "its form and face", "about": "These values are gathered from the members' own records, and the series may have further members that aren't given here. A pair of members is compared in the methods that have both. The methods disagree on it if two put it in opposite orders, each by more than any stated margin, and it's otherwise too close to tell if one is within that margin. Signs are counted likewise. A percentage is null where the mean size is within the margin. Agreement between methods doesn't show that they're right.", "quantities": [{"quantity": "O 1s binding energy from the clean face's vacuum level, in eV", "methods_and_checks": ["Plane-wave PAW DFT in VASP 6.6.1, as the difference of total energies with and without a core hole, corrected on a surface for the hole's periodic images. Each functional takes the same structure, which r²SCAN+rVV10 in our DFT code relaxed, mostly from a learned potential's proposal. Each element's binding energies are tied to one measured line, so the functionals' agreement on their size shows little, and it's their changes between members that test them. The runs have a frozen core, and on our test molecules r²SCAN's 2p shifts of Al, Si, P and S were on average 6 to 7% larger than all-electron PySCF's, by up to 0.6 eV, and some metals' were off by as large a share or more. A small shift whose initial- and final-state parts nearly cancel can be off by a larger one. A member with unlike atoms of an element gives the sort that its note names. Unless the quantity names an element, that atom can be of another element from one member to the next, as the one that binds comes first. Outside metals each face has its own zero, its vacuum level, so a change of binding energy between faces includes that of their potentials, and spectra wouldn't show it as it stands. Members can differ in their site and coverage, and their own records have the known errors."], "members": [{"member": "hydroxylated monoclinic HfO₂(-111), with 2.3 terminal OH and 2.3 bridging OH per nm²", "note": "1s of O in Hacac, bonded to H and C, and to Hf of the surface; its sort is unchecked against measurements", "r²SCAN": 537.41, "HSE06": 537.4, "PBEsol": 537.43}, {"member": "hydroxylated monoclinic HfO₂(001), with 7.6 bridging OH per nm²", "note": "1s of O in Hacac, bonded to C, and to Hf of the surface; its sort is unchecked against measurements", "r²SCAN": 536.94, "HSE06": 536.92, "PBEsol": 536.96}, {"member": "amorphous HfO₂ with 6.7 OH per nm²", "note": "1s of O in Hacac, bonded to C, and to Hf of the surface; its sort is unchecked against measurements", "r²SCAN": 536.91, "HSE06": 536.9, "PBEsol": 536.92}]}, {"quantity": "shift from free Hacac's O bonded to H and C, in eV", "methods_and_checks": ["Plane-wave PAW DFT in VASP 6.6.1, as the difference of total energies with and without a core hole, corrected on a surface for the hole's periodic images. Each functional takes the same structure, which r²SCAN+rVV10 in our DFT code relaxed, mostly from a learned potential's proposal. Each element's binding energies are tied to one measured line, so the functionals' agreement on their size shows little, and it's their changes between members that test them. The runs have a frozen core, and on our test molecules r²SCAN's 2p shifts of Al, Si, P and S were on average 6 to 7% larger than all-electron PySCF's, by up to 0.6 eV, and some metals' were off by as large a share or more. A small shift whose initial- and final-state parts nearly cancel can be off by a larger one. A member with unlike atoms of an element gives the sort that its note names. Unless the quantity names an element, that atom can be of another element from one member to the next, as the one that binds comes first. Outside metals each face has its own zero, its vacuum level, so a change of binding energy between faces includes that of their potentials, and spectra wouldn't show it as it stands. Members can differ in their site and coverage, and their own records have the known errors."], "members": [{"member": "hydroxylated monoclinic HfO₂(-111), with 2.3 terminal OH and 2.3 bridging OH per nm²", "note": "1s of O in Hacac, bonded to H and C, and to Hf of the surface; counted from free Hacac's O bonded to H and C; its sort is unchecked against measurements", "r²SCAN": -1.28, "HSE06": -1.26, "PBEsol": -1.29}, {"member": "hydroxylated monoclinic HfO₂(001), with 7.6 bridging OH per nm²", "note": "1s of O in Hacac, bonded to H and C; counted from free Hacac's O bonded to H and C; its sort is unchecked against measurements", "r²SCAN": -0.67, "HSE06": -0.67, "PBEsol": -0.74}, {"member": "amorphous HfO₂ with 6.7 OH per nm²", "note": "1s of O in Hacac, bonded to H and C; counted from free Hacac's O bonded to H and C; its sort is unchecked against measurements", "r²SCAN": -0.11, "HSE06": -0.08, "PBEsol": -0.24}], "agreement": {"margin": 0.1, "all methods": {"on_each_member's_sign": {"agree": 2, "disagree": 0, "too_close_to_tell": 1}, "on_each_pair's_order": {"agree": 3, "disagree": 0}}, "HSE06 against r²SCAN": {"on_each_member's_sign": {"agree": 2, "disagree": 0, "too_close_to_tell": 1}, "on_each_pair's_order": {"agree": 3, "disagree": 0}, "mean_difference": 0.0167, "mean_absolute_difference_as_percent_of_the_mean_size": 2.4, "mean_absolute_difference_in_changes_between_members_as_percent_of_their_mean_size": 2.6}, "PBEsol against r²SCAN": {"on_each_member's_sign": {"agree": 3, "disagree": 0}, "on_each_pair's_order": {"agree": 3, "disagree": 0}, "mean_difference": -0.07, "mean_absolute_difference_as_percent_of_the_mean_size": 10.2, "mean_absolute_difference_in_changes_between_members_as_percent_of_their_mean_size": 10.3}}}, {"quantity": "C 1s binding energy from the clean face's vacuum level, in eV", "methods_and_checks": ["Plane-wave PAW DFT in VASP 6.6.1, as the difference of total energies with and without a core hole, corrected on a surface for the hole's periodic images. Each functional takes the same structure, which r²SCAN+rVV10 in our DFT code relaxed, mostly from a learned potential's proposal. Each element's binding energies are tied to one measured line, so the functionals' agreement on their size shows little, and it's their changes between members that test them. The runs have a frozen core, and on our test molecules r²SCAN's 2p shifts of Al, Si, P and S were on average 6 to 7% larger than all-electron PySCF's, by up to 0.6 eV, and some metals' were off by as large a share or more. A small shift whose initial- and final-state parts nearly cancel can be off by a larger one. A member with unlike atoms of an element gives the sort that its note names. Unless the quantity names an element, that atom can be of another element from one member to the next, as the one that binds comes first. Outside metals each face has its own zero, its vacuum level, so a change of binding energy between faces includes that of their potentials, and spectra wouldn't show it as it stands. Members can differ in their site and coverage, and their own records have the known errors."], "members": [{"member": "hydroxylated monoclinic HfO₂(-111), with 2.3 terminal OH and 2.3 bridging OH per nm²", "note": "1s of C in Hacac, bonded to O and 2 C, and to O of the surface; its sort is unchecked against measurements", "r²SCAN": 292.81, "HSE06": 292.96, "PBEsol": 292.82}, {"member": "hydroxylated monoclinic HfO₂(001), with 7.6 bridging OH per nm²", "note": "1s of C in Hacac, bonded to O and 2 C; its own record has a doubt; its sort is unchecked against measurements. Its energy was slow to settle, probably as electrons drifted into a level that the hole pulls down, so every functional's value may include some or all of that transfer.", "HSE06": 292.78, "PBEsol": 292.38}, {"member": "amorphous HfO₂ with 6.7 OH per nm²", "note": "1s of C in Hacac, bonded to O and 2 C; its own record has a doubt; its sort is unchecked against measurements. Its energy was slow to settle, probably as electrons drifted into a level that the hole pulls down, so every functional's value may include some or all of that transfer. Its values, but for PBEsol's, are from a second start, which stops sooner, with less transfer of electrons, and where a transfer is real the first may be the better.", "HSE06": 292.59, "PBEsol": 292.12}]}, {"quantity": "shift from free Hacac's C bonded to O and 2 C, in eV", "methods_and_checks": ["Plane-wave PAW DFT in VASP 6.6.1, as the difference of total energies with and without a core hole, corrected on a surface for the hole's periodic images. Each functional takes the same structure, which r²SCAN+rVV10 in our DFT code relaxed, mostly from a learned potential's proposal. Each element's binding energies are tied to one measured line, so the functionals' agreement on their size shows little, and it's their changes between members that test them. The runs have a frozen core, and on our test molecules r²SCAN's 2p shifts of Al, Si, P and S were on average 6 to 7% larger than all-electron PySCF's, by up to 0.6 eV, and some metals' were off by as large a share or more. A small shift whose initial- and final-state parts nearly cancel can be off by a larger one. A member with unlike atoms of an element gives the sort that its note names. Unless the quantity names an element, that atom can be of another element from one member to the next, as the one that binds comes first. Outside metals each face has its own zero, its vacuum level, so a change of binding energy between faces includes that of their potentials, and spectra wouldn't show it as it stands. Members can differ in their site and coverage, and their own records have the known errors."], "members": [{"member": "hydroxylated monoclinic HfO₂(-111), with 2.3 terminal OH and 2.3 bridging OH per nm²", "note": "1s of C in Hacac, bonded to O and 2 C, and to O of the surface; counted from free Hacac's C bonded to O and 2 C (the one at 292.87 eV in r²SCAN, 1.31, 1.38 and 1.49 Å from its heavy neighbours); its sort is unchecked against measurements", "r²SCAN": -0.06, "HSE06": -0.05, "PBEsol": -0.05}, {"member": "hydroxylated monoclinic HfO₂(001), with 7.6 bridging OH per nm²", "note": "1s of C in Hacac, bonded to O and 2 C; counted from free Hacac's C bonded to O and 2 C (the mean of 2 such atoms, at 292.87 eV in r²SCAN); its own record has a doubt; its sort is unchecked against measurements. Its energy was slow to settle, probably as electrons drifted into a level that the hole pulls down, so every functional's value may include some or all of that transfer.", "HSE06": -0.27, "PBEsol": -0.47}, {"member": "amorphous HfO₂ with 6.7 OH per nm²", "note": "1s of C in Hacac, bonded to O and 2 C; counted from free Hacac's C bonded to O and 2 C (the mean of 2 such atoms, at 292.87 eV in r²SCAN); its own record has a doubt; its sort is unchecked against measurements. Its energy was slow to settle, probably as electrons drifted into a level that the hole pulls down, so every functional's value may include some or all of that transfer. Its values, but for PBEsol's, are from a second start, which stops sooner, with less transfer of electrons, and where a transfer is real the first may be the better.", "HSE06": -0.45, "PBEsol": -0.73}]}, {"quantity": "shift from free Hacac's O bonded to C, in eV", "methods_and_checks": ["Plane-wave PAW DFT in VASP 6.6.1, as the difference of total energies with and without a core hole, corrected on a surface for the hole's periodic images. Each functional takes the same structure, which r²SCAN+rVV10 in our DFT code relaxed, mostly from a learned potential's proposal. Each element's binding energies are tied to one measured line, so the functionals' agreement on their size shows little, and it's their changes between members that test them. The runs have a frozen core, and on our test molecules r²SCAN's 2p shifts of Al, Si, P and S were on average 6 to 7% larger than all-electron PySCF's, by up to 0.6 eV, and some metals' were off by as large a share or more. A small shift whose initial- and final-state parts nearly cancel can be off by a larger one. A member with unlike atoms of an element gives the sort that its note names. Unless the quantity names an element, that atom can be of another element from one member to the next, as the one that binds comes first. Outside metals each face has its own zero, its vacuum level, so a change of binding energy between faces includes that of their potentials, and spectra wouldn't show it as it stands. Members can differ in their site and coverage, and their own records have the known errors."], "members": [{"member": "hydroxylated monoclinic HfO₂(-111), with 2.3 terminal OH and 2.3 bridging OH per nm²", "note": "1s of O in Hacac, bonded to C, and to Hf of the surface; counted from free Hacac's O bonded to C; its sort is unchecked against measurements", "HSE06": -1.11, "PBEsol": -1.05}, {"member": "hydroxylated monoclinic HfO₂(001), with 7.6 bridging OH per nm²", "note": "1s of O in Hacac, bonded to C, and to Hf of the surface; counted from free Hacac's O bonded to C; its sort is unchecked against measurements", "r²SCAN": -0.27, "HSE06": -0.26}, {"member": "amorphous HfO₂ with 6.7 OH per nm²", "note": "1s of O in Hacac, bonded to C, and to Hf of the surface; counted from free Hacac's O bonded to C; its sort is unchecked against measurements", "r²SCAN": -0.3, "HSE06": -0.28, "PBEsol": -0.41}]}, {"quantity": "shift from free Hacac's C bonded to 3 H and C, in eV", "methods_and_checks": ["Plane-wave PAW DFT in VASP 6.6.1, as the difference of total energies with and without a core hole, corrected on a surface for the hole's periodic images. Each functional takes the same structure, which r²SCAN+rVV10 in our DFT code relaxed, mostly from a learned potential's proposal. Each element's binding energies are tied to one measured line, so the functionals' agreement on their size shows little, and it's their changes between members that test them. The runs have a frozen core, and on our test molecules r²SCAN's 2p shifts of Al, Si, P and S were on average 6 to 7% larger than all-electron PySCF's, by up to 0.6 eV, and some metals' were off by as large a share or more. A small shift whose initial- and final-state parts nearly cancel can be off by a larger one. A member with unlike atoms of an element gives the sort that its note names. Unless the quantity names an element, that atom can be of another element from one member to the next, as the one that binds comes first. Outside metals each face has its own zero, its vacuum level, so a change of binding energy between faces includes that of their potentials, and spectra wouldn't show it as it stands. Members can differ in their site and coverage, and their own records have the known errors."], "members": [{"member": "hydroxylated monoclinic HfO₂(-111), with 2.3 terminal OH and 2.3 bridging OH per nm²", "note": "1s of C in Hacac, bonded to 3 H and C; counted from free Hacac's C bonded to 3 H and C (the one at 291.21 eV in r²SCAN, 1.49 Å from its heavy neighbour); its sort is unchecked against measurements. Of its like atoms that share a line, only the one with the hole gives the shift. They differ in the gas, so a step to another member can include a change of atom.", "r²SCAN": -1.56, "HSE06": -1.57, "PBEsol": -1.55}, {"member": "hydroxylated monoclinic HfO₂(001), with 7.6 bridging OH per nm²", "note": "1s of C in Hacac, bonded to 3 H and C; the mean of 1 at -0.77 and 1 at -0.27 in r²SCAN; counted from free Hacac's C bonded to 3 H and C (the one at 290.88 eV in r²SCAN, 1.50 Å from its heavy neighbour) and free Hacac's C bonded to 3 H and C (the one at 291.21 eV in r²SCAN, 1.49 Å from its heavy neighbour); its sort is unchecked against measurements", "r²SCAN": -0.52, "HSE06": -0.48, "PBEsol": -0.59}, {"member": "amorphous HfO₂ with 6.7 OH per nm²", "note": "1s of C in Hacac, bonded to 3 H and C; counted from free Hacac's C bonded to 3 H and C (the one at 290.88 eV in r²SCAN, 1.50 Å from its heavy neighbour); its sort is unchecked against measurements. Of its like atoms that share a line, only the one with the hole gives the shift. They differ in the gas, so a step to another member can include a change of atom.", "r²SCAN": -0.93, "HSE06": -0.91, "PBEsol": -1.03}], "agreement": {"margin": 0.1, "all methods": {"on_each_member's_sign": {"agree": 3, "disagree": 0}, "on_each_pair's_order": {"agree": 3, "disagree": 0}}, "HSE06 against r²SCAN": {"on_each_member's_sign": {"agree": 3, "disagree": 0}, "on_each_pair's_order": {"agree": 3, "disagree": 0}, "mean_difference": 0.0167, "mean_absolute_difference_as_percent_of_the_mean_size": 2.3, "mean_absolute_difference_in_changes_between_members_as_percent_of_their_mean_size": 4.8}, "PBEsol against r²SCAN": {"on_each_member's_sign": {"agree": 3, "disagree": 0}, "on_each_pair's_order": {"agree": 3, "disagree": 0}, "mean_difference": -0.0533, "mean_absolute_difference_as_percent_of_the_mean_size": 6.0, "mean_absolute_difference_in_changes_between_members_as_percent_of_their_mean_size": 10.6}}}, {"quantity": "shift from free Hacac's C bonded to H and 2 C, in eV", "methods_and_checks": ["Plane-wave PAW DFT in VASP 6.6.1, as the difference of total energies with and without a core hole, corrected on a surface for the hole's periodic images. Each functional takes the same structure, which r²SCAN+rVV10 in our DFT code relaxed, mostly from a learned potential's proposal. Each element's binding energies are tied to one measured line, so the functionals' agreement on their size shows little, and it's their changes between members that test them. The runs have a frozen core, and on our test molecules r²SCAN's 2p shifts of Al, Si, P and S were on average 6 to 7% larger than all-electron PySCF's, by up to 0.6 eV, and some metals' were off by as large a share or more. A small shift whose initial- and final-state parts nearly cancel can be off by a larger one. A member with unlike atoms of an element gives the sort that its note names. Unless the quantity names an element, that atom can be of another element from one member to the next, as the one that binds comes first. Outside metals each face has its own zero, its vacuum level, so a change of binding energy between faces includes that of their potentials, and spectra wouldn't show it as it stands. Members can differ in their site and coverage, and their own records have the known errors."], "members": [{"member": "hydroxylated monoclinic HfO₂(-111), with 2.3 terminal OH and 2.3 bridging OH per nm²", "note": "1s of C in Hacac, bonded to H and 2 C; counted from free Hacac's C bonded to H and 2 C; its sort is unchecked against measurements", "r²SCAN": -1.33, "HSE06": -1.3, "PBEsol": -1.29}, {"member": "hydroxylated monoclinic HfO₂(001), with 7.6 bridging OH per nm²", "note": "1s of C in Hacac, bonded to H and 2 C; counted from free Hacac's C bonded to H and 2 C; its sort is unchecked against measurements", "r²SCAN": -0.33, "HSE06": -0.3, "PBEsol": -0.41}, {"member": "amorphous HfO₂ with 6.7 OH per nm²", "note": "1s of C in Hacac, bonded to H and 2 C; counted from free Hacac's C bonded to H and 2 C; its sort is unchecked against measurements", "r²SCAN": -0.47, "HSE06": -0.44, "PBEsol": -0.58}], "agreement": {"margin": 0.1, "all methods": {"on_each_member's_sign": {"agree": 3, "disagree": 0}, "on_each_pair's_order": {"agree": 3, "disagree": 0}}, "HSE06 against r²SCAN": {"on_each_member's_sign": {"agree": 3, "disagree": 0}, "on_each_pair's_order": {"agree": 3, "disagree": 0}, "mean_difference": 0.03, "mean_absolute_difference_as_percent_of_the_mean_size": 4.2, "mean_absolute_difference_in_changes_between_members_as_percent_of_their_mean_size": 0.0}, "PBEsol against r²SCAN": {"on_each_member's_sign": {"agree": 3, "disagree": 0}, "on_each_pair's_order": {"agree": 3, "disagree": 0}, "mean_difference": -0.05, "mean_absolute_difference_as_percent_of_the_mean_size": 10.8, "mean_absolute_difference_in_changes_between_members_as_percent_of_their_mean_size": 15.0}}}, {"quantity": "shift from the substrate's own line, of a surface atom that the species has changed, in eV", "methods_and_checks": ["Plane-wave PAW DFT in VASP 6.6.1, as the difference of total energies with and without a core hole, corrected on a surface for the hole's periodic images. Each functional takes the same structure, which r²SCAN+rVV10 in our DFT code relaxed, mostly from a learned potential's proposal. Each element's binding energies are tied to one measured line, so the functionals' agreement on their size shows little, and it's their changes between members that test them. The runs have a frozen core, and on our test molecules r²SCAN's 2p shifts of Al, Si, P and S were on average 6 to 7% larger than all-electron PySCF's, by up to 0.6 eV, and some metals' were off by as large a share or more. A small shift whose initial- and final-state parts nearly cancel can be off by a larger one. A member with unlike atoms of an element gives the sort that its note names. Unless the quantity names an element, that atom can be of another element from one member to the next, as the one that binds comes first. Outside metals each face has its own zero, its vacuum level, so a change of binding energy between faces includes that of their potentials, and spectra wouldn't show it as it stands. Members can differ in their site and coverage, and their own records have the known errors."], "members": [{"member": "hydroxylated monoclinic HfO₂(-111), with 2.3 terminal OH and 2.3 bridging OH per nm²", "note": "4f7/2 of surface Hf bonded to 6 O, and to O of the species; its sort is unchecked against measurements", "r²SCAN": 0.03, "HSE06": 0.04, "PBEsol": 0.03}, {"member": "hydroxylated monoclinic HfO₂(001), with 7.6 bridging OH per nm²", "note": "4f7/2 of surface Hf bonded to 6 O, and to O of the species; its sort is unchecked against measurements", "r²SCAN": 0.02, "HSE06": 0.04, "PBEsol": 0.02}, {"member": "amorphous HfO₂ with 6.7 OH per nm²", "note": "4f7/2 of surface Hf bonded to 6 O, and to O of the species; its sort is unchecked against measurements", "r²SCAN": 0.32, "HSE06": 0.34, "PBEsol": 0.3}], "agreement": {"margin": 0.1, "all methods": {"on_each_member's_sign": {"agree": 1, "disagree": 0, "too_close_to_tell": 2}, "on_each_pair's_order": {"agree": 2, "disagree": 0, "too_close_to_tell": 1}}, "HSE06 against r²SCAN": {"on_each_member's_sign": {"agree": 1, "disagree": 0, "too_close_to_tell": 2}, "on_each_pair's_order": {"agree": 2, "disagree": 0, "too_close_to_tell": 1}, "mean_difference": 0.0167, "mean_absolute_difference_as_percent_of_the_mean_size": 13.5, "mean_absolute_difference_in_changes_between_members_as_percent_of_their_mean_size": 3.3}, "PBEsol against r²SCAN": {"on_each_member's_sign": {"agree": 1, "disagree": 0, "too_close_to_tell": 2}, "on_each_pair's_order": {"agree": 2, "disagree": 0, "too_close_to_tell": 1}, "mean_difference": -0.00667, "mean_absolute_difference_as_percent_of_the_mean_size": 5.4, "mean_absolute_difference_in_changes_between_members_as_percent_of_their_mean_size": 6.7}}}]}